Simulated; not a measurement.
{"formula": "Y3Ir5B2", "space_group": "P4/mbm", "property": "optical response and colour of a metal", "method": {"name": "r²SCAN", "program": "dft", "known_error": "In our tests on 21 metals, its reflectance near 633 nm missed the measured one by 4 percentage points in the median, but by 19 to 28 in copper, TiN and AuAl₂, and in an earlier test by 38 in VN."}, "notes": ["The spectrum is that of independent particles, without local fields or spin–orbit coupling. The free electrons' damping isn't calculated, but taken as 0.1 eV. The transitions between bands are smeared by 0.1 eV, and their lifetimes, which would smooth peaks and dips, are left out.", "A reflectance is a flat surface's at normal incidence, and the colour is that of its mirror reflection in daylight. They and ε are means over polarisations. The film is free-standing and has that mean ε, and the sunlight is AM1.5G. The sphere is far smaller than the wavelength, and a value for a range is a mean over photon energy.", "The lowest plasmon is taken as the first energy at which ε₁ rises through zero with an ε₂ under 2, or under 5 if that zero is sharp. The strongest peak of energy loss can lie far higher. Over 8 eV ε₁ often grazes zero, so the plasmon can be many eV wide, and another zero could have counted. Its energy hasn't been tested against measurement."], "structure": {"cell": {"a": 9.932, "c": 3.196}, "sites": [["Y", "2a", 0, 0, 0], ["Y", "4g", 0.1773, 0.6773, 0], ["Ir", "2c", 0, 0.5, 0.5], ["Ir", "8j", 0.0697, 0.2334, 0.5], ["B", "4g", 0.3817, 0.8817, 0]], "relaxed_in": "r²SCAN", "starting_structure": "a guess, made by putting other elements into a known structure and scaling its cell"}, "values": {"unscreened_plasma_energy_of_free_electrons_eV": 3.16, "least_unscreened_plasma_energy_over_polarisations_eV": 2.67, "polarisation_of_plasmon_and_onset": "along c", "lowest_plasmon_eV": 13.12, "interband_onset_eV": null, "reflectance_percent": {"450 nm": 45, "550 nm": 54, "633 nm": 58, "650 nm": 57}, "permittivity_at_633_nm": {"ε1": -0.95, "ε2": 24}, "interband_ε2": {"0.5 eV": 30, "0.75 eV": 28, "1 eV": 48, "1.25 eV": 40, "1.5 eV": 30, "2 eV": 23, "3 eV": 12, "5 eV": 9.4}, "plasmonic_quality_−ε1/ε2_at_633_nm": 0.04, "colour_CIELAB": {"L*": 79, "a*": 1, "b*": 9, "C*": 9}, "sunlight_absorbed_by_an_opaque_piece_percent": 44, "daylight_through_a_10_nm_film_percent": 25, "width_of_hyperbolic_range_eV": 0.0, "absorption_of_a_small_sphere_in_water_um2_per_um3": {"400 to 700 nm": 16, "700 to 1350 nm": 3.9}, "mean_interband_ε2_from_800_to_2500_nm": 36}, "ground_state": {"method": "r²SCAN", "program": "dft", "energy_above_hull_meV_per_atom": 62, "magnetic_order": "none"}, "notes_on_the_results": {"notes": ["The free electrons' plasma energy is 3.16 eV (2.7 across c and 4.0 along c). The plasmon is given for light polarised along c, where the crystal conducts best. That polarisation's ε₁ first rises through zero at 0.57 eV, but with an ε₂ of 57 that is too damped to count as a plasmon. The lowest zero that is sharp, or has little loss, is the plasmon at 13.12 eV.", "Up to 8 eV, the mean ε₂ of the transitions between bands has local peaks of 51 at 1.1 eV and 12 at 4.4 eV. For light polarised along c, the ε₂ of the transitions between bands is already over 1 at 0.3 eV, the lowest energy that is looked at, so no onset is given. A clear window, in which it stays under 1 just above the plasmon, is looked for only where the plasmon lies under 5 eV.", "At 633 nm, by axis, ε is 1.8 + 25i across c and −6.4 + 21i along c. Depending on the polarisation, it reflects 56% across c and 61% along c, a contrast of 5 points.", "The absorption of a small sphere of it in water has no strong, clear peak between 0.5 and 5 eV, but rises to 46 μm² per μm³ by 5 eV. The sphere's plasmon needs ε₁ near −3.5 and a small ε₂.", "From 1.09 eV to 2.02 eV, ε₁ is negative for one polarisation and positive for another, and that is the widest of several such stretches. But to count as hyperbolic it has to be larger in size than ε₂ in both, and no such range is 0.05 eV wide. Within that stretch it comes nearest at 1.23 eV, where ε is 11 + 36i across c and −16 + 55i along c."]}, "run_times": {"this_property": ["r²SCAN single point with independent-particle optics (20 atoms, 180 k-points, 90-point k-mesh for the optics, 303 bands, k·p interpolation between the k-points): 7.4 min on 4 vCPUs (Intel Xeon)."]}}